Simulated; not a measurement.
{"formula": "K4Cr3Cl10", "space_group": "I4/mmm", "property": "band gap", "method": {"name": "HSE06, without phonons or spin–orbit coupling", "program": "dft", "known_error": "In our tests HSE06 and r²SCAN disagreed on which magnets are half-metals, as on Co₂MnSi and Co₂FeSi, and we have no test of one spin's gap against measurement."}, "notes": ["HSE06 exaggerates a metal's splitting of the spins, and can make a half-metal of one that really has no such gap, or no moments.", "The calculation keeps the crystal's symmetry, so it could miss a gap that needs orbitals or charges to order, or atoms to pair.", "The remaining notes are on the crystal's structure and ground state.", "r²SCAN+U+rVV10 can choose the wrong magnetic order, or give one to a crystal that really has none."], "caution": "Some of these results are doubtful; see the notes after them.", "structure": {"cell": {"a": 4.923, "c": 34.893}, "sites": [["K", "4e", 0, 0, 0.2997], ["K", "4e", 0, 0, 0.431], ["Cr", "2a", 0, 0, 0], ["Cr", "4e", 0, 0, 0.142], ["Cl", "4c", 0, 0.5, 0], ["Cl", "4e", 0, 0, 0.0725], ["Cl", "4e", 0, 0, 0.2117], ["Cl", "8g", 0, 0.5, 0.1402]], "relaxed_in": "r²SCAN+U+rVV10 (U = 1 eV on Cr)", "starting_structure": "a calculated one from the Alexandria database"}, "values": {"band_gap_eV": 0.0, "gap_of_one_spin_eV": 6.08, "sizes_of_the_largest_moments_within_atomic_spheres_μB": {"Cr": 3.6}}, "ground_state": {"method": "r²SCAN+U+rVV10", "program": "dft", "energy_above_hull_meV_per_atom": 25, "band_gap_eV": 0.0, "magnetic_order": "ferromagnetic", "kind_of_order_is_decided_in_this_method": false}, "notes_on_the_results": {"notes": ["Those differ slightly, which adds to the error of any difference between the runs, and can by itself fail a check.", "It is a half-metal in HSE06: the minority spin has a gap of 6.08 eV, with the Fermi level about 3.6 eV above the gap's lower edge.", "In r²SCAN+U+rVV10 it is a half-metal too.", "The remaining notes are on the crystal's structure and ground state.", "The magnetic order is undecided, since the lowest states are too close to rank with confidence.", "The Cr ions lie on a symmetry axis and, by a rough count from the net moment, may have their d level partly filled, and no run started from a Jahn–Teller distortion that alternates from ion to ion. So r²SCAN+U+rVV10 could have missed a gap that needs such a distortion, or an order of the orbitals or charges.", "The crystal comes out as a metal with its U, which suits insulators: a U favours moments, and an order of charges or orbitals that would open a gap can be missed."]}, "run_times": {"this_property": ["HSE06 single point with band energies (17 atoms, 49 k-points, bands at 3 k-points, spin-polarised): 56 s on 16 vCPUs (AMD EPYC).", "HSE06 single point with band energies (17 atoms, 49 k-points, bands at 3 k-points, spin-polarised): 55 s on 32 vCPUs (AMD EPYC).", "PBEsol+U single point, 5 runs (17 atoms, 9 k-points, spin-polarised): 11 to 59 s each on 4 vCPUs, summing to 2.2 min.", "PBEsol+U search for the lowest filling of the orbitals (17 atoms, 9 k-points, spin-polarised, light settings): 4.6 min on 4 vCPUs (AMD EPYC).", "PBEsol+U single point (17 atoms, 9 k-points, spin-polarised): 18 s on 4 vCPUs (Intel Xeon).", "Together these used 73 vCPU-minutes."]}}